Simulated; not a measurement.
{"formula": "C5H9N2O8Tb", "space_group": "C222_1", "property": "electronic permittivity and Born charges", "method": {"name": "HSE06 perturbation theory, with the ions held, on the structure from r²SCAN+rVV10", "program": "our DFT code", "known_error": "In our tests of HSE06 on 19 crystals without moments, the electronic permittivity was typically 2% from the measured one, and at worst 35% too low, but no tested crystal was molecular or hydrogen-bonded or had 4f in the core."}, "notes": ["The indices and the reflectance, at normal incidence, hold well below the gap and above the vibrations, and the polarisability is by Clausius and Mossotti's relation. A single permittivity is a mean over directions, and the single index and the reflectance follow from the mean electronic permittivity. The principal indices are listed lowest first, and the birefringence is their spread.", "Tensors have x along a and y in the plane of a and b, and a Born tensor is that of the atom at its site's listed position, with a row for each direction of the field. An element's sites are numbered in the structure's order.", "The structure's stability wasn't tested in HSE06.", "The remaining notes are on the crystal's structure and ground state.", "Tb is calculated as trivalent, with its 4f electrons held in the core, so their moment and levels are left out. Its PAW file is pslibrary's, regenerated with an added f projector that was set by agreement with VASP.", "Tb's filled 4f level can really lie above the anions' bands, and narrow the gap greatly.", "The gap in r²SCAN+rVV10 is usually too narrow, unless a real 4f level lies inside it."], "structure": {"cell": {"a": 6.628, "b": 18.475, "c": 8.387}, "sites": [["N", "8c", 0.1399, 0.0603, 0.3333], ["H", "4a", 0.2571, 0, 0], ["H", "4b", 0, 0.1521, 0.25], ["H", "4b", 0, 0.8137, 0.25], ["H", "8c", 0.1583, 0.0055, 0.3276], ["H", "8c", 0.1915, 0.2104, 0.0482], ["H", "8c", 0.2365, 0.091, 0.3996], ["Tb", "4b", 0, 0.3568, 0.25], ["C", "4a", 0.4237, 0, 0], ["C", "4b", 0, 0.0932, 0.25], ["C", "4b", 0, 0.8733, 0.25], ["C", "8c", 0.2282, 0.2567, 0.97], ["O", "8c", 0.0142, 0.4495, 0.0692], ["O", "8c", 0.1649, 0.095, 0.7742], ["O", "8c", 0.1751, 0.3185, 0.0158], ["O", "8c", 0.1796, 0.2557, 0.3423]], "relaxed_in": "r²SCAN+rVV10", "starting_structure": "a measured one from the Crystallography Open Database"}, "values": {"electronic_permittivity": 2.41, "refractive_index": 1.55, "principal_refractive_indices": [1.517, 1.554, 1.586], "birefringence": 0.069, "reflectance_below_the_gap": 0.047, "electronic_polarisability_Å3_per_formula_unit": 19.6, "electronic_permittivity_tensor": [[2.41, 0, 0], [0, 2.52, 0], [0, 0, 2.3]], "born_charges_e": [{"site": "N", "mean": -0.98, "tensor": [[-1.14, 0.39, -0.49], [-0.02, -0.8, -0.06], [-0.51, 0.31, -0.99]]}, {"site": "H1", "mean": -0.01, "tensor": [[-0.24, 0, 0], [0, 0.07, 0.02], [0, 0.03, 0.15]]}, {"site": "H2", "mean": 0.23, "tensor": [[0.18, 0, 0.03], [0, 0.29, 0], [0.02, 0, 0.22]]}, {"site": "H3", "mean": 0.01, "tensor": [[0.1, 0, -0.02], [0, -0.21, 0], [-0.04, 0, 0.14]]}, {"site": "H4", "mean": 0.48, "tensor": [[0.32, -0.1, -0.06], [-0.05, 0.76, 0.1], [-0.06, -0.03, 0.37]]}, {"site": "H5", "mean": -0.01, "tensor": [[0.1, -0.06, 0.07], [-0.03, -0.14, 0.11], [0.06, 0.14, 0.02]]}, {"site": "H6", "mean": 0.54, "tensor": [[0.52, 0.19, 0.19], [0.14, 0.57, 0.18], [0.18, 0.22, 0.51]]}, {"site": "Tb", "mean": 4.26, "tensor": [[4.29, 0, -0.25], [0, 4.45, 0], [-0.14, 0, 4.04]]}, {"site": "C1", "mean": 1.79, "tensor": [[1.5, 0, 0], [0, 2.65, -1.44], [0, -1.55, 1.23]]}, {"site": "C2", "mean": 1.02, "tensor": [[1.5, 0, 0.96], [0, 0.48, 0], [1.07, 0, 1.06]]}, {"site": "C3", "mean": 1.59, "tensor": [[3.18, 0, -0.57], [0, 1.22, 0], [-0.29, 0, 0.37]]}, {"site": "C4", "mean": 1.62, "tensor": [[0.93, -0.55, -1.03], [-0.64, 2.0, 0.91], [-1.0, 0.87, 1.94]]}, {"site": "O1", "mean": -1.64, "tensor": [[-1.13, 0.21, -0.08], [0.7, -2.32, 1.11], [-0.41, 1.15, -1.45]]}, {"site": "O2", "mean": -1.49, "tensor": [[-2.6, 0.52, -0.32], [0.05, -1.19, -0.01], [-0.15, 0.09, -0.68]]}, {"site": "O3", "mean": -1.48, "tensor": [[-1.0, 0.53, 0.56], [0.39, -2.05, -0.47], [0.56, -0.87, -1.39]]}, {"site": "O4", "mean": -1.49, "tensor": [[-1.25, 0.31, -0.8], [0.53, -1.3, 0.88], [-0.8, 0.44, -1.92]]}]}, "ground_state": {"method": "r²SCAN+rVV10", "program": "our DFT code", "energy_above_hull_meV_per_atom": 127, "magnetic_order_without_4f_moments": "none"}, "run_times": {"this_property": ["Our DFT code, HSE06 single point (50 atoms, 6 k-points): 2.2 min on 16 vCPUs (Intel Xeon).", "Our DFT code, HSE06 DFPT permittivity and Born charges with their ground state (50 atoms, 6 k-points): 13 min on 16 vCPUs (Intel Xeon).", "Together these used 4.1 vCPU-hours."]}}